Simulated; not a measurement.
{"what": "The least recoil energy that knocks N off a surface, as in sputtering and in the ion step of plasma atomic layer etching", "surface": "bare Cu(110), then modified (added N: 8 in the cell, or 11.2 per nm²)", "kick": "It's given to the N atom, along the outward normal.", "series": "Other records change the material, its ending, the modifier, its coverage, the kicked atoms or the angle.", "method": "Born–Oppenheimer molecular dynamics in plane-wave PAW DFT, with r²SCAN in VASP, a cutoff of 400 eV and no dipole correction. It has a shifted 2×2 mesh, Gaussian smearing of 0.2 eV, whose free energy it follows, and the PAW files Cu and N.", "search": "The kicked atoms are given one common velocity, and the rest start still, at 0 K. Velocity Verlet moves them on VASP's forces, with no thermostat and a time step that keeps each move under about 0.1 Å. As bonds stretch, the electrons are solved again from spin-polarised starts, and a lower state is taken. A trial near the threshold then goes back to about where that state became the lower. The energy that it still gains is added to the outward motion of the kicked atoms and their ligands. A trial ends once the leading atom has turned back, or has come clear, with whatever it carries, by 2.5 Å more than the covalent radii's sum and at least 4 Å, or by 0.8 Å less once it's over the whole slab and pulled by under 0.2 eV/Å. One that does neither in 1.6 ps or 700 steps, or that nears the slab's next image, counts as not leaving. One that is clear counts as leaving if it has energy to spare. That is its kinetic energy along the normal, less the binding that remains and the numerical drift of the total energy, of which a hot molecule, or one with atoms that weren't kicked, is charged only its rise's share. The binding comes from the slab and the fragment calculated apart, each neutral and as it stands. Kicks are tried until one that takes it off and one that doesn't lie within 6%. That assumes that a stronger kick never does less, which can fail where the atom runs into others or can take them with it. Where that seemed likely, a weaker kick was tried too.", "limits": "This is one site and one direction, and counts only the first flight. What leaves is taken to be neutral, and the electrons stay in their lowest state that was found. Their total spin is free to change, which a real flight may be too quick for, and would then cost more. There are no vibrations, which would spread the threshold, and no spin–orbit coupling, which would lower it for a heavy open-shell atom. It isn't the ion energy at which sputtering begins, since an ion passes on only part of its energy, and that has to be turned outwards.", "check_against_measurements": "Three thresholds in r²SCAN were checked against electron-beam damage. A threshold's largest part is the energy to free an atom, which was checked by 24 elements' cohesive energies, without zero-point or spin–orbit terms. In r²SCAN those are a mean of 0.36 eV (6%) off, and the differences between elements 0.51 eV (25%), of which 94% have the right sign. The three thresholds meet the marks that were set beforehand, but those differences miss theirs, of 20%, so a comparison between elemental solids is rough. Its bonds to other elements weren't checked.", "slab": "Cu₆₄N₈, over 72 Å². The slab was cut from the bulk crystal, with 8 atomic layers. The lowest 3 are held at the bulk's places. The modified layer is the lowest, in r²SCAN+rVV10 in our DFT code, of those that learned potentials proposed after 9,619 trial structures. A plasma leaves a layer that is less ordered, and often thicker. Its lattice is r²SCAN+rVV10's, from our DFT code. Its free atoms were relaxed in r²SCAN in VASP, to a largest force of 0.03 eV/Å.", "threshold_in_r²SCAN": {"eV": 6.01, "between_eV": [6.001, 6.331], "found": "where the spare energy vanishes, by interpolation", "the_N_leaves_just_above_it_as": "N", "ratio_to_the_frozen_removal_energy": 1.09}, "the_kicked_atoms": {"about": "In r²SCAN, before the kick. Bonds are judged by distance, up to 1.25 times the covalent radii's sum, but none is counted between a compound's cations, and only one for an H on a non-metal. Bader's charges scatter by about 0.1 e between like atoms.", "kicked_mass_Da": 14.0, "depth_of_the_N_under_the_highest_atom_Å": 0.0, "bonds_to_the_rest_Å": {"N–Cu": [1.78, 1.78, 1.85, 1.86]}, "Bader_charges_e": {"the_kicked_N": -1.11, "mean_of_the_atoms_that_hold_it": {"Cu": 0.51}}}, "frozen_removal_energy": {"about": "The energy to take the kicked atoms far away with every atom frozen, theirs and the slab's, as single points on the r²SCAN structure. The slab and the free atoms are each neutral, and each the lowest that a few starting spins led to. The other methods start from r²SCAN's electronic states, and only rVV10 has long-range dispersion. Nothing relaxes, so it's more than a desorption energy.", "eV": {"r²SCAN": 5.52, "r²SCAN+rVV10": 5.64, "PBEsol": 6.31, "RPBE": 4.95}, "the_methods": "agree that it costs energy", "spread_eV": 1.36, "spread_%_of_r²SCAN's": 24.5, "moments_in_r²SCAN_μB": {"free N": 3, "the slab that is left": 0.0}}, "trials_in_r²SCAN": [{"kick_eV": 6.001, "outcome": "N comes clear, but would fall back", "after_fs": 129, "steps_calculated": 61, "highest_rise_Å": 3.54, "kinetic_energy_along_the_normal_eV": 0.08, "binding_that_remains_eV": 0.06, "spare_eV": -0.01, "gained_by_changes_of_spin_state_eV": 0.04, "drift_of_the_total_energy_%_of_the_kick": 0.6}, {"kick_eV": 6.331, "outcome": "N leaves", "after_fs": 82, "steps_calculated": 47, "highest_rise_Å": 3.54, "kinetic_energy_along_the_normal_eV": 0.55, "binding_that_remains_eV": 0.05, "spare_eV": 0.45, "gained_by_changes_of_spin_state_eV": 0.01, "drift_of_the_total_energy_%_of_the_kick": 0.8}, {"kick_eV": 8.034, "outcome": "N leaves", "after_fs": 48, "steps_calculated": 44, "highest_rise_Å": 3.39, "kinetic_energy_along_the_normal_eV": 2.41, "binding_that_remains_eV": 0.05, "spare_eV": 2.32, "gained_by_changes_of_spin_state_eV": 0.01, "drift_of_the_total_energy_%_of_the_kick": 0.5}], "the_slowest_flight_that_left": {"about": "In r²SCAN, after the kick of 6.331 eV. The rise, the kinetic energy and the pull are along the normal, for the centre of mass of the kicked atoms with any ligands that hung on them, less any that have broken away. Their moment is that within the PAW spheres, which hold only part of it.", "columns": ["fs", "rise_Å", "kinetic_energy_eV", "the_cell's_potential_energy_eV", "pull_back_eV_per_Å", "moment_μB"], "rows": [[5.9, 0.54, 5.4, 0.93, 3.29, 0.0], [12.77, 1.07, 3.29, 2.95, 3.93, 0.56], [20.36, 1.5, 1.68, 4.37, 2.92, 1.05], [33.13, 2.03, 0.99, 4.9, 0.66, 1.69], [48.68, 2.55, 0.73, 5.26, 0.33, 1.83], [65.52, 3.06, 0.61, 5.56, 0.19, 1.89], [82.36, 3.54, 0.55, 5.53, 0.09, 1.91]], "hardest_pull_eV_per_Å": 4.36, "at_a_rise_of_Å": 0.8, "as_N_comes_clear": {"angle_from_the_normal_deg": 8, "kinetic_energy_of_its_sideways_motion_eV": 0.01, "kinetic_energy_of_the_slab_eV": 0.29, "largest_move_of_an_atom_of_the_slab_Å": 0.32}}, "least_energy_of_a_particle_that_could_give_the_kick": {"about": "By the kinematics of one elastic head-on collision, from the r²SCAN threshold. They hold only for one direct hit from behind the atom, as by an electron that has crossed a thin foil, and aren't thresholds for a plasma's ions.", "an_ion_eV": {"He": 8.69, "Ne": 6.21, "Ar": 7.82, "Kr": 12.2, "Xe": 17.3}, "an_electron_keV": 37.0}, "tests_of_the_method": {"The frozen removal energy in r²SCAN on a Γ-centred 3×5 mesh": {"eV": 5.54, "difference_eV": 0.02, "difference_%": 0.4}}, "structure": {"about": "In Å, with atoms counted from 0.", "cell": [[10.07, 0.0, 0.0], [0.0, 7.121, 0.0], [0.0, 0.0, 24.1]], "symbols": ["Cu", "Cu", "Cu", "Cu", "Cu", "Cu", "Cu", "Cu", "Cu", "Cu", "Cu", "Cu", "Cu", "Cu", "Cu", "Cu", "Cu", "Cu", "Cu", "Cu", "Cu", "Cu", "Cu", "Cu", "Cu", "Cu", "Cu", "Cu", "Cu", "Cu", "Cu", "Cu", "Cu", "Cu", "Cu", "Cu", "Cu", "Cu", "Cu", "Cu", "Cu", "Cu", "Cu", "Cu", "N", "N", "N", "N", "Cu", "Cu", "Cu", "Cu", "Cu", "Cu", "Cu", "Cu", "Cu", "Cu", "Cu", "Cu", "Cu", "Cu", "Cu", "Cu", "Cu", "Cu", "Cu", "Cu", "N", "N", "N", "N"], "positions": [[1.259, 1.78, 2.0], [1.259, 5.34, 2.0], [3.776, 1.78, 2.0], [3.776, 5.34, 2.0], [6.294, 1.78, 2.0], [6.294, 5.34, 2.0], [8.811, 1.78, 2.0], [8.811, 5.34, 2.0], [2.518, 3.56, 3.259], [2.518, 0.0, 3.259], [5.035, 3.56, 3.259], [5.035, 0.0, 3.259], [7.552, 3.56, 3.259], [7.552, 0.0, 3.259], [0.0, 3.56, 3.259], [0.0, 0.0, 3.259], [3.776, 5.34, 4.518], [3.776, 1.78, 4.518], [6.294, 5.34, 4.518], [6.294, 1.78, 4.518], [8.811, 5.34, 4.518], [8.811, 1.78, 4.518], [1.259, 5.34, 4.518], [1.259, 1.78, 4.518], [5.056, 0.0, 5.807], [7.513, 0.0, 5.779], [0.05, 0.0, 5.773], [2.557, 0.0, 5.797], [6.291, 1.78, 7.19], [8.796, 1.776, 7.152], [1.341, 1.778, 7.06], [3.856, 1.78, 7.106], [7.751, 3.56, 9.283], [0.121, 3.56, 8.411], [2.61, 3.56, 8.338], [5.105, 3.56, 8.416], [6.105, 5.34, 9.786], [-0.359, 3.56, 10.925], [1.32, 1.78, 9.84], [2.849, 3.56, 11.088], [-6.273, 1.78, 9.633], [-4.026, -3.56, 11.641], [-2.128, -1.782, 11.443], [4.314, -1.78, 12.161], [1.271, 3.561, 10.039], [7.902, 7.12, 11.311], [4.288, -3.56, 12.249], [8.47, 0.0, 7.538], [5.055, 3.56, 5.807], [7.511, 3.56, 5.779], [0.047, 3.56, 5.775], [2.555, 3.56, 5.798], [6.291, 5.34, 7.19], [8.796, 5.345, 7.152], [1.341, 5.343, 7.06], [3.856, 5.341, 7.106], [7.75, 7.12, 9.314], [0.105, 7.121, 8.42], [2.605, 7.121, 8.339], [5.104, 7.121, 8.418], [6.105, 8.901, 9.786], [-0.354, 7.12, 10.937], [1.32, 5.341, 9.84], [2.848, 7.121, 11.086], [-6.273, 5.34, 9.633], [-4.02, 0.0, 11.642], [-2.128, 1.781, 11.443], [4.314, 1.78, 12.161], [1.269, 7.121, 10.038], [7.886, 10.68, 11.261], [4.291, 0.0, 12.241], [8.497, 3.56, 7.517]], "held_atoms": [0, 1, 2, 3, 4, 5, 6, 7, 8, 9, 10, 11, 12, 13, 14, 15, 16, 17, 18, 19, 20, 21, 22, 23], "kicked_atoms": [46], "direction_of_the_kick": [0, 0, 1], "moves_of_over_0.2_Å_by_the_end_of_the_trial_at_6.331_eV": {"Cu 39": [0.19, 0.0, 0.08], "Cu 43": [0.02, -0.25, 0.21], "N 44": [0.07, 0.0, 0.21], "N 46": [0.27, 0.0, 3.54], "Cu 67": [0.02, 0.25, 0.21]}}, "run_times": ["r²SCAN relaxation in VASP (72 atoms): 2,478 s on 32 vCPUs (Intel Xeon).", "single point in VASP (r²SCAN), 7 runs (71 to 72 atoms): 395 to 1,519 s each on 32 vCPUs (AMD EPYC, Intel Xeon).", "single points of a free atom or molecule in VASP, in several spin states (r²SCAN) (1 atoms): 18 s on 16 vCPUs (AMD EPYC).", "a leg of a r²SCAN trajectory in VASP, 10 runs (72 atoms): 2,432 to 5,730 s each on 32 vCPUs (AMD EPYC, Intel Xeon).", "single points in VASP (r²SCAN, r²SCAN+rVV10, PBEsol, RPBE), 2 runs (71 to 72 atoms): 475 to 642 s each on 32 vCPUs (AMD EPYC, Intel Xeon).", "single points of a free atom or molecule in VASP, in several spin states (r²SCAN, r²SCAN+rVV10, PBEsol, RPBE) (1 atoms): 28 s on 16 vCPUs (AMD EPYC).", "r²SCAN single point in VASP, with Bader's charges by critic2 (72 atoms): 461 s on 32 vCPUs (Intel Xeon)."]}